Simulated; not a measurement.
{"formula": "C2H3CuO2", "space_group": "P2_1/m", "property": "magnetic ground state among collinear orders", "method": {"name": "r²SCAN+rVV10", "program": "dft", "known_error": "On insulators without a U in our tests, it told rightly whether a magnet has a net moment or is an antiferromagnet in 124 of 135, missed measured ordered moments by 0.4 μB on average, and gave an order to 9 of 22 that really have none. Its competing phases and elements may have used one too. Put on one zero, their energies agreed within 0.13 meV per atom in nine of ten, but about one magnetic run in fifty ended in another state."}, "notes": ["r²SCAN binds monovalent Cu in oxides too weakly against divalent Cu and the metal, by about 0.1 eV for each Cu atom in our test against measurement. So it makes Cu₂O unstable against CuO and Cu, though the real one is stable.", "r²SCAN+rVV10 puts Cu's and Ag's filled d levels too high, so such a compound's gap is typically 0.6 to 1.1 eV too narrow, and can close."], "values": {"magnetic_order": "none", "kind_of_order_is_decided_in_this_method": true, "net_moment_μB_per_formula_unit": 0.0}, "structure": {"cell": {"a": 5.136, "b": 5.762, "c": 9.839, "beta": 92.63}, "sites": [["Cu", "2e", 0.0875, 0.25, 0.0405], ["Cu", "2e", 0.6618, 0.25, 0.9171], ["H", "2e", 0.4051, 0.25, 0.6259], ["H", "2e", 0.6399, 0.25, 0.4188], ["H", "4f", 0.1264, 0.0977, 0.559], ["H", "4f", 0.3811, 0.0984, 0.3287], ["C", "2e", 0.0741, 0.25, 0.7518], ["C", "2e", 0.1938, 0.25, 0.6161], ["C", "2e", 0.5088, 0.25, 0.3289], ["C", "2e", 0.6546, 0.25, 0.2008], ["O", "2e", 0.2226, 0.25, 0.8585], ["O", "2e", 0.5145, 0.25, 0.0899], ["O", "2e", 0.8277, 0.25, 0.7517], ["O", "2e", 0.9, 0.25, 0.2057]], "relaxed_in": "r²SCAN+rVV10", "starting_structure": "a measured one from the Crystallography Open Database"}, "ground_state": {"method": "r²SCAN+rVV10", "program": "dft", "energy_above_hull_meV_per_atom": 153}, "notes_on_the_results": {"notes": ["Its volume ends 8% smaller and its cell's b ends 7% shorter than in the measured structure from which it began. The calculation leaves out thermal and zero-point expansion.", "No moments survive from a start with parallel spins."]}}